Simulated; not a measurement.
{"formula": "ScMn2", "space_group": "P6_3/mmc", "property": "relaxed structure and ground state", "method": {"name": "LAK", "program": "VASP 6.6.1", "in_general": "The crystal is relaxed with density functional theory in VASP, a plane-wave PAW code, using LAK, a meta-GGA functional, with spin. DFT starts from a learned potential's guess (PET-MAD or PET-OMat) where that lies near the starting structure, and from the starting structure too where the guess goes far. A few collinear magnetic orders are tried wherever a moment survives, and the relaxation keeps the starting symmetry unless such an order lowers it. All this is at 0 K, for perfectly ordered crystals, without zero-point energy, spin–orbit coupling, a Hubbard U or long-range dispersion forces. VASP gives the energies, forces and stresses, and our own optimiser moves the atoms and the cell, with the stress corrected for the finite cutoff."}, "caution": "Some of these results are doubtful; see the notes after them.", "values": {"volume_Å3_per_atom": 18.8, "density_g_per_cm3": 4.56, "formation_energy_eV_per_atom": -0.109, "band_gap_eV": 0.0, "magnetic_order": "antiferromagnetic", "net_spin_moment_μB_per_formula_unit": 0.0, "largest_atomic_spin_moment_μB": 3.92}, "structure": {"cell": {"a": 5.453, "c": 8.76}, "sites": [["Sc", "4f", "1/3", "2/3", 0.0673], ["Mn", "2a", 0, 0, 0], ["Mn", "6h", 0.8293, 0.6586, 0.25]], "relaxed_in": "LAK", "starting_structure": "a calculated one from the Materials Project", "before_relaxation": {"space_group": "P6_3/mmc", "cell": {"a": 5.342, "c": 8.235}, "sites": [["Sc", "4f", "1/3", "2/3", 0.0659], ["Mn", "2a", 0, 0, 0], ["Mn", "6h", 0.829, 0.658, 0.25]]}}, "notes_on_the_results": {"notes": ["Relaxed ScMn₂: space group P6_3/mmc, 12 atoms in the primitive cell, 18.80 Å³ per atom, 4.56 g/cm³", "Neighbours: Sc has 12 Mn (6 at 3.16, 3 at 3.18 and 3 at 3.20 Å) and 4 Sc (1 at 3.20 and 3 at 3.36 Å). Mn1 has 6 Mn at 2.72 Å and 6 Sc at 3.20 Å [icosahedron]. Mn2 has 6 Mn (2 at 2.66, 2 at 2.72 and 2 at 2.79 Å) and 6 Sc (4 at 3.16 and 2 at 3.18 Å) [icosahedron].", "DFT ends in this structure both from the starting structure and from a learned potential's guess.", "Formation energy: −0.109 eV per atom, from hcp Sc (space group P6_3/mmc, ferromagnetic in LAK, unlike the real metal) and antiferromagnetic δ-Mn (space group Im-3m, not its usual form).", "Magnetism: antiferromagnetic, with no net moment. Spins are opposed in 2/3 of the Mn2–Mn2 pairs at 2.66 Å and in all of the Mn1–Mn2 pairs at 2.72 Å. The moments within atomic spheres, whose radii are about 0.4 of each atom's shortest bond and so grow with it, are Sc ±0.08; Mn1 ±3.92; Mn2 ±3.89 and ±3.85 μB.", "This is the lowest state found from 25 collinear starts. On the structure relaxed from parallel spins, rougher runs with fewer k-points give the states these energies in meV per Mn, by the share of pairs that are opposed: this order (2/3 of Mn2–Mn2 at 2.68 Å, all of Mn1–Mn2 at 2.70 Å and none of Mn2–Mn2 at 4.62 Å), −93; 2/3 of Mn2–Mn2 at 2.68 Å, 2/3 of Mn1–Mn2 at 2.70 Å and 1/3 of Mn2–Mn2 at 4.62 Å, −49; 2/3 of Mn2–Mn2 at 2.68 Å, 2/3 of Mn1–Mn2 at 2.70 Å and 2/3 of Mn2–Mn2 at 4.62 Å, −43; none of Mn2–Mn2 at 2.68 Å, all of Mn1–Mn2 at 2.70 Å and none of Mn2–Mn2 at 4.62 Å, 0. With each relaxed and with the full k-points, this state lies 117 meV per Mn below the state that parallel spins led to. Some spins of a parallel start turned over by themselves, so there is no relaxed parallel state to compare with. The list leaves out further states, from −33 up.", "By our own fit to the orders' energies, the couplings compete. So a non-collinear order, which this search leaves out, is likely to be lower.", "This order strains the crystal by up to 1.2% and shifts atoms by up to 0.09 Å, which is averaged out in the structure above.", "Band gap (LAK): none, so it is a metal. The density of states at the Fermi level, averaged over about 0.1 eV, is 0.59 per eV per atom."]}, "run_times": {"this_calculation": ["VASP, LAK single point, 14 runs (12 atoms, spin-polarised, light settings): from 6.2 min (48 k-points) to 29 min (144 k-points) on 4 vCPUs, summing to 4.7 h.", "VASP, LAK single point, 44 runs (spin-polarised): from 9.0 min (12 atoms, 144 k-points, light settings) to 98 min (24 atoms, 108 k-points) on 16 vCPUs, summing to 18 h.", "The learned potential PET-OMat, finite-difference Hessian to precondition DFT's relaxation, 14 runs: from 8 s to 13 s (both of those: 12 atoms) on 4 vCPUs, summing to 2.6 min.", "VASP, LAK relaxation, with its SCF unconverged (12 atoms, 144 k-points, spin-polarised): 1.7 h on 16 vCPUs (Intel Xeon).", "VASP, check of an input that wasn't run, unfinished: 1 s on 16 vCPUs (Intel Xeon).", "VASP, LAK relaxation, 12 runs (12 atoms, spin-polarised): from 15 min (48 k-points, 4 steps) to 2.9 h (144 k-points, 14 steps) on 16 vCPUs, summing to 18 h.", "VASP, LAK relaxation, 2 runs (24 atoms, 54 k-points, spin-polarised): 2.0 h (8 steps) and 2.8 h (10 steps) on 32 vCPUs.", "VASP, LAK single point with band energies (24 atoms, 120 k-points, bands at 84 k-points, spin-polarised): 70 min on 32 vCPUs (AMD EPYC).", "Together these used 800 vCPU-hours."]}}